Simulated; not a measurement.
{"formula": "BaSrLa4O8", "space_group": "Pmc2_1", "property": "refractive index and optical absorption", "method": {"name": "r²SCAN by independent particles, moved to HSE06's gap, without excitons, local fields, phonons or spin–orbit coupling", "program": "dft", "known_error": "In our tests on 54 crystals with direct gaps over 1.2 eV, it missed the refractive index measured below the gap by 3% on average, while Abbe numbers were about a quarter too high, and absorption near the edge was often only half the measured."}, "notes": ["r²SCAN misplaces the f levels of La, so the transitions from or to them are unreliable.", "The remaining notes are on the crystal's structure and ground state.", "The gap in r²SCAN is typically 20 to 30% too narrow, by our tests."], "values": {"refractive_index_at_long_wavelengths": 1.99, "electronic_permittivity": 3.96, "refractive_index_at_589_nm": 2.03, "refractive_index_at_589_nm_by_polarisation": {"along a": 2.04, "along b": 2.03, "along c": 2.01}, "birefringence_at_long_wavelengths": 0.029, "birefringence_at_589_nm": 0.031, "abbe_number": 36, "onset_of_direct_absorption_at_1_per_μm_eV": 5.07, "onset_above_band_gap_eV": 0.47, "onset_of_direct_absorption_at_10_per_μm_eV": 5.64, "direct_absorption_at_589_nm_per_μm": 0, "efficiency_of_an_ideal_solar_cell_0.5_μm_thick_by_direct_absorption_percent": 0.0}, "structure": {"cell": {"a": 3.682, "b": 12.529, "c": 10.516}, "sites": [["Ba", "2a", 0, 0.1042, 0], ["Sr", "2b", 0.5, 0.3924, 0.4954], ["La", "2a", 0, 0.146, 0.3376], ["La", "2a", 0, 0.368, 0.8121], ["La", "2b", 0.5, 0.1331, 0.674], ["La", "2b", 0.5, 0.366, 0.1543], ["O", "2a", 0, 0.0294, 0.7373], ["O", "2a", 0, 0.2623, 0.6017], ["O", "2a", 0, 0.3404, 0.3142], ["O", "2a", 0, 0.4395, 0.0216], ["O", "2b", 0.5, 0.0677, 0.4621], ["O", "2b", 0.5, 0.177, 0.1829], ["O", "2b", 0.5, 0.2376, 0.8757], ["O", "2b", 0.5, 0.4556, 0.7273]], "relaxed_in": "r²SCAN", "starting_structure": "a calculated one from the Materials Project"}, "ground_state": {"method": "r²SCAN", "program": "dft", "energy_above_hull_meV_per_atom": 24, "magnetic_order": "none"}, "notes_on_the_results": {"notes": ["Every transition is moved up by 0.95 eV, which makes the least direct gap 4.67 eV, as in HSE06. The band gap in HSE06 is 4.60 eV, and without phonons nothing is absorbed between the two.", "The transition across r²SCAN's least direct gap, at Γ, is forbidden or nearly so: its Kane energy 2|p|²/m is under 0.01 eV. The first transition at that point whose mean Kane energy is 1 eV or more lies 1.01 eV higher.", "Direct absorption that is under 1 per μm, but can still matter in a thick piece, begins at the least direct gap of 4.67 eV.", "Some polarisation reaches 1 per μm at 5.03 eV, and at 5.13 eV all of them do, a spread of 0.10 eV. By axis, it is first reached at 5.03 eV along a, 5.13 eV along b and 5.08 eV along c.", "Up to 12 eV, the mean ε₂, smoothed by 0.1 eV, has peaks of 5.3 at 8.0 eV and 5.3 at 9.9 eV.", "The onsets share the error of HSE06's gap. In our tests on crystals other than halides to which it gave 4 to 6 eV, HSE06 missed 14 measured band gaps by 0.4 eV on average, nearly always too narrow, and 28 edges of absorption by as much, either way."]}, "run_times": {"this_property": ["HSE06 single point with band energies (28 atoms, 12 k-points, bands at 5 k-points): 57 s on 16 vCPUs (AMD EPYC).", "r²SCAN single point with independent-particle optics (28 atoms, 40 k-points, 20-point k-mesh for the optics, 325 bands, k·p interpolation between the k-points): 5.3 min on 4 vCPUs (AMD EPYC).", "r²SCAN single point with independent-particle optics (28 atoms, 40 k-points, 1 k-point for the optics, 169 empty bands): 1.9 min on 4 vCPUs (AMD EPYC).", "Together these used 44 vCPU-minutes."]}}